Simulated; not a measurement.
{"formula": "Ag4AuZn5", "space_group": "P4/mmm", "property": "optical response and colour of a metal", "method": {"name": "r²SCAN", "program": "dft", "known_error": "In our tests on 21 metals, its reflectance near 633 nm missed the measured one by 4 percentage points in the median, but by 19 to 28 in copper, TiN and AuAl₂, and in an earlier test by 38 in VN."}, "notes": ["The spectrum is that of independent particles, without local fields or spin–orbit coupling. The free electrons' damping isn't calculated, but taken as 0.1 eV. The transitions between bands are smeared by 0.1 eV, and their lifetimes, which would smooth peaks and dips, are left out.", "A reflectance is a flat surface's at normal incidence, and the colour is that of its mirror reflection in daylight. They and ε are means over polarisations. The film is free-standing and has that mean ε, and the sunlight is AM1.5G. The sphere is far smaller than the wavelength, and a value for a range is a mean over photon energy. The dip is the lowest clear local minimum from 390 to 750 nm, and its place is only rough.", "r²SCAN puts the filled d bands of Ag too high, so any transitions from them begin too low, in a true metal by some tenths of an eV.", "The lowest plasmon is taken as the first energy at which ε₁ rises through zero with an ε₂ under 2, or under 5 if that zero is sharp."], "structure": {"cell": {"a": 3.172, "c": 15.42}, "sites": [["Ag", "2g", 0, 0, 0.2008], ["Ag", "2g", 0, 0, 0.4001], ["Au", "1a", 0, 0, 0], ["Zn", "1d", 0.5, 0.5, 0.5], ["Zn", "2h", 0.5, 0.5, 0.0987], ["Zn", "2h", 0.5, 0.5, 0.3006]], "relaxed_in": "r²SCAN", "starting_structure": "a calculated one from the Alexandria database"}, "values": {"unscreened_plasma_energy_of_free_electrons_eV": 8.89, "least_unscreened_plasma_energy_over_polarisations_eV": 8.58, "polarisation_of_plasmon_and_onset": "none, as they are those of the mean ε", "lowest_plasmon_eV": null, "interband_onset_eV": null, "reflectance_percent": {"450 nm": 58, "550 nm": 58, "633 nm": 85, "650 nm": 89}, "permittivity_at_633_nm": {"ε1": -12, "ε2": 3.7}, "dip_in_reflectance": {"wavelength_nm": 530, "reflectance_percent": 57}, "interband_ε2": {"0.5 eV": 30, "0.75 eV": 8.1, "1 eV": 3.5, "1.25 eV": 1.9, "1.5 eV": 1.4, "2 eV": 3.3, "3 eV": 10, "5 eV": 3.1}, "plasmonic_quality_−ε1/ε2_at_633_nm": 3.2, "colour_CIELAB": {"L*": 84, "a*": 12, "b*": 5, "C*": 13}, "sunlight_absorbed_by_an_opaque_piece_percent": 17, "daylight_through_a_10_nm_film_percent": 42, "width_of_hyperbolic_range_eV": 0.0, "absorption_of_a_small_sphere_in_water_um2_per_um3": {"400 to 700 nm": 22, "700 to 1350 nm": 0.63}, "mean_interband_ε2_from_800_to_2500_nm": 6.2}, "ground_state": {"method": "r²SCAN", "program": "dft", "energy_above_hull_meV_per_atom": 24, "magnetic_order": "none"}, "notes_on_the_results": {"notes": ["The free electrons' plasma energy is 8.89 eV (9.0 across c and 8.6 along c). The mean ε₁ first rises through zero at 7.07 eV, but with an ε₂ of 2.4 that is too damped to count as a plasmon. With such a loss a zero counts only if its width is under a fifth of its energy, and this one's width is 6.51 eV. The mean ε has no plasmon up to 21 eV.", "Up to 8 eV, the mean ε₂ of the transitions between bands has a local peak of 11 at 2.7 eV. It is already over 1 at 0.3 eV, the lowest energy that is looked at, so no onset is given.", "At 633 nm, depending on the polarisation, it reflects 82% across c and 91% along c, a contrast of 9 points.", "Between 0.5 and 5 eV, a small sphere of it in water absorbs with its most prominent peak at 2.16 eV, where its cross-section for each volume is 28 μm² per μm³ and ε is −5.9 + 5.3i for the polarisation that absorbs most. By 5 eV that cross-section has risen further, to 153. The sphere's plasmon needs ε₁ near −3.5 and a small ε₂."]}, "run_times": {"this_property": ["r²SCAN single point with independent-particle optics (10 atoms, 392 k-points, 128 bands, k·p interpolation between the k-points): 1.9 min on 4 vCPUs (AMD EPYC)."]}}